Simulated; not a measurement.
{"formula": "AsSe2", "space_group": "C2/m", "property": "band gap under pressure", "method": {"name": "r²SCAN+rVV10, from cells of slightly less and more volume with the shape and atoms relaxed, at 0 K", "program": "dft", "known_error": "In our tests of r²SCAN on nine mostly stiff crystals without moments, the gap's dE/d ln V was on average 1.0 eV from the measured one and its dE/dP 7 meV per GPa, though a soft crystal's error per GPa can be many times that."}, "notes": ["Its molecules, chains or layers are only weakly bound to one another, so the modulus, and any slope per GPa, is rough."], "caution": "The crystal's structure or ground state is in some doubt; see the notes after the results.", "structure": {"cell": {"a": 15.691, "b": 3.849, "c": 12.05, "beta": 124.97}, "sites": [["As", "4i", 0.1293, 0, 0.4377], ["As", "4i", 0.1836, 0, 0.0597], ["Se", "4i", 0.1675, 0, 0.8498], ["Se", "4i", 0.2973, 0, 0.6496], ["Se", "4i", 0.4084, 0, 0.4375], ["Se", "4i", 0.467, 0, 0.0671]], "relaxed_in": "r²SCAN+rVV10", "starting_structure": "a guess, made by putting other elements into another crystal's structure, and relaxing or resizing it with learned potentials"}, "values": {"gap_slope_with_pressure_meV_per_GPa": -54.1, "gap_slope_with_log_volume_eV": 1.24, "least_direct_gap_slope_with_log_volume_eV": 3.25, "hydrostatic_bulk_modulus_GPa": 22.9}, "ground_state": {"method": "r²SCAN+rVV10", "program": "dft", "energy_above_hull_meV_per_atom": 37, "band_gap_eV": 0.72, "magnetic_order": "none"}, "notes_on_the_results": {"notes": ["With 2% less and more volume (steps of 0.02 in ln V), and the shape and atoms relaxed, the pressure changes by +0.51 and −0.41 GPa, which is a bulk modulus of 22.9 GPa. Each 1% of volume changes a by −0.01%, b by 0.17% and c by 0.48%, and the angles too.", "The r²SCAN+rVV10 gap changes by −28 meV when squeezed and by +21 meV when stretched, so dE/d ln V is 1.24 eV and dE/dP is −54.1 meV per GPa.", "The least direct gap changes by −65 meV when squeezed and by +65 meV when stretched, so its dE/d ln V is 3.25 eV and its dE/dP is −142.0 meV per GPa.", "The remaining notes are on the crystal's structure and ground state.", "Another structure of this formula, one from Alexandria in space group C2, lies 22 meV per atom below the crystal.", "At its size, the gap in r²SCAN+rVV10 is typically 20 to 40% too narrow, by our tests, and can be under half the real one."]}, "run_times": {"this_property": ["r²SCAN+rVV10 relaxation in a fixed cell, 9 runs (12 atoms, 120 k-points): from 17 s (4 steps) to 29 s (5 steps) on 16 vCPUs (AMD EPYC), summing to 3.3 min.", "r²SCAN+rVV10 single point with band energies, 3 runs (12 atoms, 80 k-points, bands at 64 k-points): 11 to 12 s each on 16 vCPUs (AMD EPYC), summing to 34 s.", "Together these used 62 vCPU-minutes."]}}